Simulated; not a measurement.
{"formula": "Dy4Sb3", "space_group": "I-43d", "property": "electron–phonon coupling and superconductivity", "method": {"name": "Harmonic phonons and their coupling to the electrons by linear response in r²SCAN, without spin–orbit coupling, and then the isotropic Eliashberg equations, with an assumed μ* of 0.13, the conventional value (arXiv:cond-mat/9604124), which we take at the phonons' root mean square energy", "program": "our DFT code", "known_error": "In our tests on 39 superconductors it gave 0.3 to 5.5 times the measured transition temperature, and typically 1.3 times, on 20 its λ was typically 1.5 times the value inferred from experiment, and a few metals that hardly superconduct, or don't, got transitions of up to 12 K, but no crystal in those tests has 4f moments."}, "notes": ["The mesh of phonons stands for a supercell 16 Å wide. The electrons' smearing of 0.4 eV, with which the phonons were calculated, can hide a weak charge-density wave. For the sums over the Fermi surface, the phonons and their coupling were interpolated onto a much denser mesh.", "The 4f moments of Dy, which would break the pairs and could remove any transition, are left out.", "Our own script gets the gap at 0 K, which is Δ and not 2Δ, from the isotropic transition by Mitrović's fit, the coherence length from that gap, and the penetration depth from λ and the plasma energy, as means over directions for a crystal without defects.", "The remaining notes are on the crystal's structure and ground state.", "Dy is calculated as trivalent, with its 4f electrons held in the core, so their moment and levels are left out. Its PAW file is pslibrary's, regenerated with an added f projector that was set by agreement with VASP.", "The ground state's values with spin–orbit coupling are our DFT code's without it, plus the changes that VASP finds in r²SCAN, since our DFT code can't add it with our PAW files that hold 4f electrons in the core."], "values": {"electron_phonon_coupling_lambda": 0.57, "lambda_by_the_element_that_moves": {"Dy": 0.37, "Sb": 0.2}, "three_lowest_branches_share_of_lambda_percent": 14, "most_strongly_coupled_share_of_the_zone_that_gives_half_of_lambda_percent": 48, "superconducting_temperature_without_4f_moments_K": 1.4, "superconducting_temperature_at_other_mu_star_without_4f_moments_K": {"0.10": 2.1, "0.16": 0.81}, "superconducting_temperature_anisotropic_without_4f_moments_K": 1.5, "superconducting_temperature_by_mcmillans_formula_without_4f_moments_K": 1.5, "superconducting_temperature_by_allen_and_dynes_formula_without_4f_moments_K": 1.5, "superconducting_gap_without_4f_moments_meV": 0.21, "gap_spread_without_4f_moments_percent": 30, "london_penetration_depth_without_4f_moments_nm": 100, "coherence_length_without_4f_moments_nm": 160, "sommerfeld_coefficient_with_phonon_enhancement_mJ_per_K2_per_mol_of_formula_units": 25, "states_of_both_spins_at_fermi_level_per_eV_per_atom": 0.95, "plasma_energy_eV": 2.4, "root_mean_square_fermi_speed_1e6_m_per_s": 0.25, "coupling_weighted_logarithmic_mean_phonon_energy_meV": 9.7, "coupling_weighted_root_mean_square_phonon_energy_meV": 11, "lambda_times_mean_square_phonon_energy_meV2": 72, "phonon_energy_below_which_half_of_lambda_lies_meV": 9.7, "highest_phonon_energy_meV": 19}, "structure": {"cell": {"a": 9.115}, "sites": [["Dy", "16c", 0.0721, 0.0721, 0.0721], ["Sb", "12a", 0.375, 0, 0.25]], "relaxed_in": "r²SCAN+rVV10", "starting_structure": "a calculated one from the Materials Project"}, "ground_state": {"method": "r²SCAN+rVV10", "program": "our DFT code", "energy_above_hull_meV_per_atom": 36, "magnetic_order_without_4f_moments": "none"}, "notes_on_the_results": {"notes": ["The values aren't for the structure given, but for the one to which it relaxes again in r²SCAN without dispersion forces, where its volume is 1.4% larger.", "The anisotropic transition temperature is from equations that let the gap vary over the Fermi surface, and follow the density of states away from the Fermi level. At a quarter of that temperature, the middle 90% of the states at the Fermi level have gaps of 0.20 to 0.26 meV, a spread of 30% of their mean.", "With an eighth of the points on the mesh for the Fermi surface, λ comes out within 1%, and the transition within 0.1 K. The full mesh's density of states is within 3% of the converged one. The phonons' own mesh wasn't refined."]}, "run_times": {"this_property": ["Our DFT code, r²SCAN single point, 2 runs (14 atoms): 11 s (3×3×3 k-mesh) and 36 s (7×7×7 k-mesh) on 4 vCPUs (Intel Xeon).", "Our DFT code, r²SCAN relaxation (14 atoms, 5×5×5 k-mesh, 5 steps): 19 s on 16 vCPUs (Intel Xeon).", "Our DFT code, r²SCAN DFPT electron–phonon coupling with its ground state, Boltzmann resistivity and Eliashberg equations (14 atoms, 4×4×4 k-mesh, 2×2×2 q-mesh, 12×12×12 fine k- and q-mesh): 13 min on 60 vCPUs (Intel Xeon).", "Together these used 13 vCPU-hours."]}}